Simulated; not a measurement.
{"formula": "AsSe2", "space_group": "C2", "property": "dielectric response", "method": {"name": "r²SCAN perturbation theory for the field, and r²SCAN+rVV10 finite displacements for the vibrations, at 0 K", "program": "dft", "known_error": "In our tests against measurements, in r²SCAN, electronic permittivities of main-group and closed-shell compounds were typically 4% too high (65 crystals), and static ones under 20 were 4% off (85, mostly measured at room temperature)."}, "notes": ["In our tests on crystals that have gaps under 1.5 eV and no Pb or Bi, the electronic permittivity was up to 40% off.", "The indices and the reflectance, at normal incidence, hold well below the gap and above the vibrations, and the polarisability is by Clausius and Mossotti's relation. A single permittivity is a mean over directions, and the single index and the reflectance follow from the mean electronic permittivity. The principal indices are listed lowest first, and the birefringence is their spread.", "Tensors have x along a and y in the plane of a and b, and a Born tensor is that of the atom at its site's listed position, with a row for each direction of the field. An element's sites are numbered in the structure's order.", "The listed frequencies are harmonic, at Γ and transverse, with each degenerate set given once. Stability away from Γ wasn't calculated.", "The static permittivity is for a cell that keeps its shape, so it leaves out any part from a piezoelectric strain.", "The remaining notes are on the crystal's structure and ground state.", "The gap in r²SCAN+rVV10 is typically 20 to 30% too narrow, by our tests."], "caution": "Some of these results are doubtful; see the notes after them.", "structure": {"cell": {"a": 15.449, "b": 4.167, "c": 11.925, "beta": 124.1}, "sites": [["As", "4c", 0.1322, 0, 0.4403], ["As", "4c", 0.1841, 0.9133, 0.059], ["Se", "4c", 0.0333, 0.2789, 0.932], ["Se", "4c", 0.0916, 0.3678, 0.5662], ["Se", "4c", 0.168, 0.7924, 0.8515], ["Se", "4c", 0.2039, 0.3793, 0.3512]], "relaxed_in": "r²SCAN+rVV10", "starting_structure": "a calculated one from the Alexandria database"}, "values": {"static_permittivity": 13.8, "electronic_permittivity": 10.1, "ionic_permittivity": 3.78, "refractive_index": 3.17, "principal_refractive_indices": [2.629, 3.274, 3.54], "birefringence": 0.911, "reflectance_below_the_gap": 0.271, "electronic_polarisability_Å3_per_formula_unit": 14.2, "static_permittivity_tensor": [[15.8, 0, 0.01], [0, 18.3, 0], [0.01, 0, 7.37]], "electronic_permittivity_tensor": [[12.5, 0, -0.06], [0, 10.7, 0], [-0.06, 0, 6.91]], "born_charges_e": [{"site": "As1", "mean": 2.25, "tensor": [[2.44, -0.03, -1.22], [0.26, 3.43, -0.24], [-0.52, -0.04, 0.89]]}, {"site": "As2", "mean": 2.31, "tensor": [[2.58, -0.33, 0.97], [0.05, 3.35, 0.25], [0.34, -0.17, 0.99]]}, {"site": "Se1", "mean": -0.79, "tensor": [[-0.6, 0.85, -1.09], [0.46, -1.22, 0.3], [-0.41, 0.33, -0.55]]}, {"site": "Se2", "mean": -0.72, "tensor": [[-0.5, 0.62, 1.01], [0.25, -1.35, -0.21], [0.33, -0.19, -0.31]]}, {"site": "Se3", "mean": -1.52, "tensor": [[-2.02, 0.08, -0.19], [0.32, -2.02, 0.09], [-0.16, 0.06, -0.53]]}, {"site": "Se4", "mean": -1.53, "tensor": [[-1.91, -0.16, 0.51], [-0.19, -2.19, 0.06], [0.42, 0.06, -0.49]]}], "infrared_active_frequencies_cm-1": [26, 27, 54, 60, 64, 65, 72, 77, 89, 89, 93, 108, 112, 114, 118, 125, 126, 134, 140, 193, 197, 197, 199, 212, 212, 217, 219, 249, 255, 262, 270, 273, 278], "permittivity_that_each_adds": [0.06, 0.0, 0.05, 0.01, 0.01, 0.0, 0.09, 0.04, 0.05, 0.01, 0.01, 1.58, 0.0, 0.19, 0.09, 0.01, 0.0, 0.07, 0.0, 0.57, 0.06, 0.03, 0.01, 0.09, 0.65, 0.07, 0.02, 0.0, 0.0, 0.0, 0.0, 0.03, 0.01], "other_optical_frequencies_cm-1": [], "highest_polar_longitudinal_frequency_cm-1": 279}, "ground_state": {"method": "r²SCAN+rVV10", "program": "dft", "energy_above_hull_meV_per_atom": 15, "magnetic_order": "none"}, "notes_on_the_results": {"notes": ["Light that passes straight through the layers has indices of 3.274 and 3.540, which differ by 0.266. The least direct gap is only 1.40 eV in r²SCAN+rVV10, whose gaps are usually too narrow, so the electronic permittivity and the figures that grow with it may be too large. In our tests r²SCAN's ε∞ was 7% above measurement in GaAs, but 29% in Cu₂O, whose band edge has d states.", "For a field straight across the layers the static permittivity is 7.37. Of the 3.78 that the ions add to the mean permittivity, 1.58 comes from the vibration at 108 cm⁻¹ (kinetic energy 63% Se and 37% As), 0.65 from that at 212 cm⁻¹ (52% As and 48% Se) and 0.57 from that at 193 cm⁻¹ (59% Se and 41% As). The polar vibrations' mean frequency, weighted by what each adds and taken over inverse squares, is 122 cm⁻¹. That leaves out those under 54 cm⁻¹, which together add only 0.06.", "The lowest optical vibration's kinetic energy is 70% Se and 30% As, and the highest one's 56% As and 44% Se."]}, "run_times": {"this_property": ["r²SCAN+rVV10 finite-difference Γ-point phonons with their ground state (12 atoms, 80 k-points): 14 s on one H100 GPU.", "r²SCAN DFPT permittivity and Born charges with their ground state (12 atoms, 80 k-points, further k-points of its own for the field's response): 67 s on 16 vCPUs (AMD EPYC).", "Together these used 18 vCPU-minutes and 14 s of an H100."]}}